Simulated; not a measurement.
{"property": "capture of carriers at a defect's level", "host": "α-Al₂O₃", "formula": "Al2O3", "space_group": "R-3c", "defect": "C on a site of Al next to La on a site of Al", "symbol": "C_Al–La_Al", "level": "(-1/-2)", "series": ["Capture at the levels of C_Al–La_Al in α-Al₂O₃", "Capture at the (-1/-2) level of C_Al in α-Al₂O₃, alone and with a neighbouring defect", "Capture at the (-1/-2) level of La_Al in α-Al₂O₃, alone and with a neighbouring defect"], "method": "Every value is calculated by DFT, and not measured, in our plane-wave PAW DFT code. Each is under its method's name: the screened hybrid HSE06; DD-r²SCAN, which is r²SCAN with a share of 1/ε∞ = 0.322 of unscreened exact exchange; the middle-range hybrid HISS; or plain r²SCAN, whose gap is too narrow. The cell has 190 sites, on r²SCAN's lattice, with one mean-value k-point and smooth cutoffs centred on 510 eV (HSE06 and HISS) and 540 eV (DD-r²SCAN and r²SCAN). Each charge's start came from a search of many sites, shapes and spins in r²SCAN and HSE06, on an earlier build. HSE06 relaxed those starts. To find two states that a downhill path joins, one charge's structure is then given the other charge and relaxed. Each method relaxed both states at those spins, and followed each along the line through the minima, with closed shells kept unpolarised. Lower electronic states were searched for at both minima's structures, and not at the other points. The points take a looser SCF tolerance than the default, which moved a test's energy by under 0.2 meV. Where the carrier leaves its orbital on the defect, the difference of the two curves is extended as a straight line. Levels have Kumagai and Oba's correction (Phys. Rev. B 89, 195205), and count from that method's own band edges. The ions beyond the cell are added, as a second vibration that a point charge displaces, to the relaxation energies, Huang–Rhys factors, light, barriers and cross-sections. Cross-sections follow Alkauskas, Yan and Van de Walle (Phys. Rev. B 90, 075202), on each method's anharmonic curves. All take HSE06's electron–phonon coupling with the bands within 26 meV of the edge, uncorrected for the cell's charge, and a point charge's Sommerfeld factor at HSE06's harmonic mean mass. That analysis is by our own code. There is no spin–orbit coupling, dispersion term, vibrational entropy or narrowing of the gap by vibrations.", "lab_check": {"result": "This kind missed most of the marks that were set before it was compared with measurements. Only its levels passed. The figures are HSE06's, mostly for Si, Ge and GaN, and no gate oxide or silicon nitride was checked.", "levels": "Passed in HSE06 and DD-r²SCAN, and missed in the other two. 55 of 57 were found, and missed by 0.13 eV on average (10% of the gap), and by up to 0.67. DD-r²SCAN's missed by 0.13, HISS's by 0.18 and r²SCAN's by 0.28. Differences within a host missed by 0.14 eV, which is 90% of their mean size, though those over 0.2 eV had the right sign in 93% of pairs. The only three in oxides (Ga₂O₃ and ZnO) were all about 0.4 eV too shallow (34 to 71% of their depth). HSE06's gaps of GaN and AlN are 8% too narrow, and the other hybrids' 5 to 16% too wide. Oxides' gaps may be further off.", "relaxation_energies": "Missed. 20 were too large by 0.17 eV on average (53% of the measured mean), as an offset and not a factor, and the other hybrids' were larger still. In GaN about 0.07 eV of that comes from how the measured ones are defined. Changes within a host were good to 28%, and those over 0.1 eV had the right sign in 96% of pairs. Ten phonon energies were 37% too low, largely as they leave out the ions beyond the cell.", "light": "Missed. All 16 energies were too low, by 0.45 eV on average (17%; DD-r²SCAN's missed by 12% and HISS's by 11%) and by up to 1.3 in ZnO, though changes over 0.2 eV within a host all had the right sign. Ten widths in GaN were within 11% on average, but their order was unreliable.", "cross_sections": "Missed badly. 30 of 44 got a value. The 16 that release under three times their relaxation energy were off by a median factor of 10, and by up to 10⁵. The other 14 were off by a median factor of about 6,000, and by up to 10¹⁰ or more, nearly all too low, as were all 7 at attractive centres.", "barriers": "Missed. The cross-sections' own had a value for only 11, which missed by 0.02 eV on average, or as much as their size. Of the 16 classical barriers on the curves, 8 were under 0.1 eV, and the rest were 0.12 to 2.3 eV. So a high barrier or a small cross-section here doesn't show that the real capture is slow."}, "known_error": "A random sample, of 69 levels of 25 defects, was repeated in HSE06 in a cell about twice as large, at one k-point. In gaps over 2 eV the levels moved by 0.3% of the gap on average, the relaxation energies by 1.5% of their mean and the barriers by 5% of theirs. In narrower gaps those were 1.3%, 7% and 27%, the last mostly in a few cases. Cross-sections typically moved under twofold, but at worst by over 10⁵ (in Ge). By the later, fuller set of those repeats, about one in nine distances between the minima, and one in seven Huang–Rhys factors, moved by 10% or more. Searching 26 crossings in all coordinates changed their barriers by about 20% of their mean, and lowered 5 by over 0.1 eV. In a small cell, VASP's HSE06 repeated 172 sums of the two relaxation energies to 0.3% of their mean in the wider gaps, and to 0.5% in the narrower. In one more it ended in another electronic state, and was 55% higher. A barrier that rests on an extended curve is rough. Searching 61 defects again, with three times the random moves, found a lower state at 7 of their 183 stable charges (4%).", "definitions": "Q is the mass-weighted distance along the straight line from the higher charge's minimum (x = 0) to the lower's (x = 1). A charge's relaxation energy is its energy at the other's structure above its own minimum. Its phonon energy is from the cell's curvature along Q about that minimum, and its Huang–Rhys factor counts the phonons in its relaxation. A barrier on the curves is the least classical energy at which the two states meet, with the carrier at its band's edge. Tunnelling or a crossing off the line can make a real activation energy far lower, and a repulsive centre's field adds to it. Marcus's is (released − λ)²/4λ, for the mean relaxation energy λ, where the two are within twofold. A capture is inverted if it releases more than the final charge's relaxation energy. Light's energies are vertical ones, between the level and that band's edge. They're given where they lie in the gap and both charges keep the carrier on the defect, and don't show that it glows. A width is at half height, for a Gaussian. It takes one vibration along the line for all those in the cell, and so is narrower than they would give wherever soft and stiff ones both take part. A cross-section is for direct capture by many phonons alone, into one final structure, and is the coefficient over √(3kT/m), with the density-of-states mass. It leaves out capture through excited or hydrogen-like states, other vibrations, Auger capture and light, so a real one can be far larger. The carrier is taken to be in its band, though many oxides trap holes by themselves. A host's atom between the sites, with an empty site beside it, has sometimes just swung aside by about 1 Å, with its bonds whole. A small v is a vacancy.", "notes_with_values_in_HSE06_unless_they_name_another_method": ["Some of these results are doubtful; see the notes after them."], "band_gap_eV": {"HSE06": 8.11, "DD-r²SCAN": 10.15, "HISS": 9.45, "r²SCAN": 7.15}, "level_above_valence_band_eV": {"HSE06": 5.78, "DD-r²SCAN": 6.67, "HISS": 6.33, "r²SCAN": 4.9}, "distance_between_the_minima_u½Å": {"HSE06": 2.23, "DD-r²SCAN": 2.57, "HISS": 2.52, "r²SCAN": 2.18}, "longest_move_of_an_atom_Å": {"HSE06": 0.3, "DD-r²SCAN": 0.4, "HISS": 0.38, "r²SCAN": 0.28}, "part_of_each_relaxation_energy_from_ions_beyond_the_cell_eV": 0.39, "states": [{"charge": -1, "net_spin_μB": 0, "structure_in_HSE06": "One C lies between the sites, with 2 O at 1.31 to 1.34 Å and 1 La at 2.86 Å. One La lies 0.63 Å from a 6-fold site of Al, with 10 O at 2.12 to 3.04 Å and 1 C at 2.86 Å. A 6-fold site of Al is empty, 1.48 Å from the C and 2.83 Å from the La. Those two atoms are 2.86 Å apart.", "relaxation_energy_eV": {"HSE06": 1.89, "DD-r²SCAN": 2.09, "HISS": 2.08, "r²SCAN": 1.79}, "phonon_energy_meV": {"HSE06": 51, "DD-r²SCAN": 49, "HISS": 49, "r²SCAN": 51}, "Huang_Rhys_factor": {"HSE06": 33.0, "DD-r²SCAN": 38.0, "HISS": 38.0, "r²SCAN": 31.0}}, {"charge": -2, "net_spin_μB": 1, "structure_in_HSE06": "One C lies between the sites, with 2 O at 1.41 to 1.43 Å, 1 Al at 2.11 Å and 1 La at 2.78 Å. One La lies 0.67 Å from a 6-fold site of Al, with 10 O at 2.13 to 3.09 Å and 1 C at 2.78 Å. A 6-fold site of Al is empty, 1.38 Å from the C and 2.77 Å from the La. Those two atoms are 2.78 Å apart.", "relaxation_energy_eV": {"HSE06": 1.82, "DD-r²SCAN": 1.98, "HISS": 1.99, "r²SCAN": 1.74}, "phonon_energy_meV": {"HSE06": 51, "DD-r²SCAN": 48, "HISS": 49, "r²SCAN": 50}, "Huang_Rhys_factor": {"HSE06": 32.0, "DD-r²SCAN": 37.0, "HISS": 36.0, "r²SCAN": 30.0}}], "electron_capture": {"reaction": "C_Al–La_Al(-1) + e⁻ → C_Al–La_Al(-2)", "centre": "repulsive", "energy_released_eV": {"HSE06": 2.34, "DD-r²SCAN": 3.48, "HISS": 3.11, "r²SCAN": 2.25}, "barrier_on_the_curves_eV": {"HSE06": 0.04, "r²SCAN": 0.05}, "Marcus's_barrier_eV": {"HSE06": 0.03, "DD-r²SCAN": 0.25, "HISS": 0.14, "r²SCAN": 0.03}, "emitted_light_eV": {"HSE06": 0.52, "DD-r²SCAN": 1.49, "HISS": 1.13, "r²SCAN": 0.52}, "its_width_at_0_K_eV": {"DD-r²SCAN": 0.76, "HISS": 0.76}, "absorbed_light_that_frees_the_carrier_eV": {"HSE06": 4.22, "DD-r²SCAN": 5.56, "HISS": 5.19, "r²SCAN": 4.04}, "doubts_on_the_cross_section": "With the coupling at C_Al–La_Al(-1) instead, HSE06 gives 3.4e-19 cm².", "direct_multiphonon_cross_section_at_300_K_cm²": {"HSE06": 8.5e-18, "DD-r²SCAN": 1.9e-20, "HISS": 3.9e-19, "r²SCAN": 8.2e-18}, "its_range_among_the_hybrids_in_decades": 2.7, "in_HSE06": {"coupling_eV_per_u½Å": 0.021, "coupling_taken_at": "C_Al–La_Al(-2)", "Sommerfeld_factor_at_300_K": 0.011, "coefficient_at_300_K_cm³_per_s": 1.6e-10, "cross_section_cm²": {"150 K": 2e-18, "450 K": 1.7e-17}, "its_activation_energy_near_300_K_eV": 0.05}}, "hole_capture": {"reaction": "C_Al–La_Al(-2) + h⁺ → C_Al–La_Al(-1)", "centre": "attractive", "energy_released_eV": {"HSE06": 5.78, "DD-r²SCAN": 6.67, "HISS": 6.33, "r²SCAN": 4.9}, "barrier_on_the_curves_eV": {"HSE06": "over 2.5", "DD-r²SCAN": "over 2.5", "HISS": "over 2.5"}, "Marcus's_barrier_eV": {"HSE06": 2.08, "DD-r²SCAN": "over 2.5", "HISS": 2.27, "r²SCAN": 1.4}, "emitted_light_eV": {"HSE06": 3.89, "DD-r²SCAN": 4.59, "HISS": 4.25, "r²SCAN": 3.11}, "its_width_at_0_K_eV": {"HSE06": 0.79, "DD-r²SCAN": 0.8, "HISS": 0.8, "r²SCAN": 0.77}, "absorbed_light_that_frees_the_carrier_eV": {"HSE06": 7.59, "DD-r²SCAN": 8.66, "HISS": 8.32, "r²SCAN": 6.64}, "doubts_on_the_cross_section": "In HSE06 the capture releases over three times its relaxation energy, where one vibration gives far too little, and other routes usually take over. An attractive centre often captures much faster through its hydrogen-like states.", "direct_multiphonon_cross_section_at_300_K_cm²": {"HSE06": "under 1e-24", "DD-r²SCAN": "under 1e-24", "HISS": "under 1e-24", "r²SCAN": "under 1e-24"}, "in_HSE06": {"coupling_eV_per_u½Å": 0.006, "coupling_taken_at": "C_Al–La_Al(-1)", "Sommerfeld_factor_at_300_K": 31.0}}, "agreement_between_methods": {"the_level_lies": {"in the gap's upper half": "HSE06, DD-r²SCAN, HISS and r²SCAN"}, "the_lower_barrier_on_the_curves_is": {"the electron's": "HSE06, DD-r²SCAN, HISS and r²SCAN"}, "the_electron's_capture_is": {"inverted": "HSE06, DD-r²SCAN, HISS and r²SCAN"}, "the_hole's_capture_is": {"inverted": "HSE06, DD-r²SCAN, HISS and r²SCAN"}, "range_of_λ_among_the_hybrids_as_percent_of_its_mean": 9}, "atoms_in_HSE06": {"orbital_that_takes_the_carrier": "By Löwdin's projections at x = 0.5 and one k-point, which can make like atoms differ, it has 66% on C1 (mostly p), 6% on O1 (mostly p), 6% on O2 (mostly p) and 6% on O3 (mostly p), and 0% on the half of the atoms that is furthest from the defect.", "bonds_and_near_distances_that_change_most_Å_from_-1_to_-2": ["Al1–O12 2.089 → 2.390", "Al1–C1 2.335 → 2.111", "O10–Al1 2.081 → 2.299", "Al1–O11 2.065 → 2.281", "Al3–O1 2.098 → 1.912", "O2–Al2 2.176 → 2.074"], "columns": "atom | place at x = 0, in Å from the defect's middle | move to x = 1, in Å | moments at x = 0 and 1, in μB | Bader charges likewise", "nearest_atoms": ["C1 | 0.30 -1.00 -0.58 | -0.06 0.02 0.08 | 0.00 0.59 | 1.15 0.44", "La1 | -0.17 1.81 -0.25 | 0.00 -0.05 0.03 | 0.00 0.03 | 2.13 2.12", "O1 | 1.01 -0.06 0.00 | 0.14 0.07 -0.08 | 0.00 0.08 | -1.47 -1.48", "O2 | 0.68 -2.21 -0.14 | 0.05 -0.06 0.03 | 0.00 0.08 | -1.50 -1.50", "O3 | -1.98 -0.62 -0.07 | -0.14 0.00 0.01 | 0.00 0.06 | -1.65 -1.68", "O4 | -0.91 0.58 2.14 | 0.00 0.00 -0.01 | 0.00 0.00 | -1.69 -1.69", "O5 | -0.90 -2.13 2.24 | -0.01 0.01 0.00 | 0.00 0.00 | -1.71 -1.71", "O6 | -2.27 1.86 0.01 | -0.01 -0.01 0.00 | 0.00 0.00 | -1.62 -1.62", "O7 | 0.79 3.74 -0.01 | -0.01 -0.02 0.00 | 0.00 0.00 | -1.64 -1.65", "O8 | 1.45 -0.82 2.31 | 0.00 0.00 -0.02 | 0.00 0.00 | -1.71 -1.71", "O9 | 1.69 -0.93 -2.27 | 0.06 0.00 -0.04 | 0.00 0.04 | -1.69 -1.72", "Al1 | -0.16 -0.81 -2.86 | 0.06 0.00 0.29 | 0.00 0.03 | 2.58 2.56", "Al2 | -0.19 -3.50 1.39 | 0.03 0.06 -0.04 | 0.00 0.01 | 2.59 2.59", "Al3 | 2.41 0.54 -1.45 | 0.00 -0.01 0.02 | 0.00 0.01 | 2.58 2.58", "O10 | 0.59 -2.08 -4.33 | 0.01 -0.02 -0.01 | 0.00 0.00 | -1.72 -1.72", "O11 | 0.59 0.45 -4.32 | 0.01 0.02 -0.01 | 0.00 0.00 | -1.72 -1.72", "O12 | -1.61 -0.83 -4.36 | -0.04 0.00 -0.03 | 0.00 0.00 | -1.72 -1.72"]}, "curves_in_HSE06": {"columns": "x | Q in u½Å | the cell's energy in eV above its own minimum, of C_Al–La_Al(-1) | of C_Al–La_Al(-2). Brackets mark a point that the curve leaves out, as one charge's electrons are changing their state there or before it, and a dash one that wasn't obtained.", "points": ["-1.23 | -2.75 | 2.620 | –", "-0.92 | -2.05 | 1.413 | (4.508)", "-0.61 | -1.37 | 0.610 | 3.496", "-0.30 | -0.68 | 0.146 | 2.355", "0.00 | 0.00 | 0.000 | 1.422", "0.25 | 0.56 | 0.096 | 0.815", "0.50 | 1.12 | 0.381 | 0.369", "0.75 | 1.67 | 0.847 | 0.094", "1.00 | 2.23 | 1.492 | 0.000", "1.31 | 2.91 | 2.516 | 0.147", "1.62 | 3.61 | 3.813 | 0.609", "1.93 | 4.30 | 5.364 | 1.411", "2.25 | 5.01 | 7.211 | 2.614"]}, "host_crystal": {"primitive_cell_Å": ["-4.7596 0.0000 0.0000", "2.3798 -4.1219 0.0000", "-2.3798 1.3740 4.3321"], "supercell_matrix": [[-2, -3, -1], [0, 2, -1], [3, 0, -1]], "nearest_image_Å": 12.7, "means_over_directions_in_r²SCAN": {"optical_permittivity": 3.1, "static_permittivity": 10.1, "mean_longitudinal_optical_phonon_meV": 108}, "masses_of_one_band_and_valley_in_HSE06": {"electron": {"density_of_states": 0.38, "harmonic_mean": 0.38}, "hole": {"density_of_states": 2.1, "harmonic_mean": 0.9}}}, "notes_on_the_results": {"notes_with_values_in_HSE06_unless_they_name_another_method": ["This C_Al–La_Al(-1) lies 0.02 eV above the lowest that was found at that charge. The level between the two charges' lowest states is at 5.80 eV from the valence band's edge.", "In C_Al–La_Al(-1), C has left its site.", "In C_Al–La_Al(-2), C has left its site."]}, "run_times": ["HSE06 relaxation and search for lower electronic states in our DFT code, 3 runs (190 atoms): 23 to 32 s each on one H100.", "HSE06 in our DFT code: both charges' relaxations, the points of both curves, and the searches for lower electronic states (190 atoms): 168 s on one H100.", "HSE06 relaxation of the perfect supercell, and band edges in the primitive cell, in our DFT code (190 atoms): 22 s on one H200.", "HSE06 electron–phonon couplings with the band edges in our DFT code (190 atoms): 116 s on one H100.", "DD-r²SCAN in our DFT code: both charges' relaxations, the points of both curves, and the searches for lower electronic states (190 atoms): 219 s on one H100.", "DD-r²SCAN relaxation of the perfect supercell, and band edges in the primitive cell, in our DFT code (190 atoms): 14 s on one H200.", "HISS in our DFT code: both charges' relaxations, the points of both curves, and the searches for lower electronic states (190 atoms): 266 s on one H100.", "HISS relaxation of the perfect supercell, and band edges in the primitive cell, in our DFT code (190 atoms): 28 s on one H200.", "r²SCAN in our DFT code: both charges' relaxations, the points of both curves, and the searches for lower electronic states (190 atoms): 708 s on 32 vCPUs (AMD EPYC 9755).", "r²SCAN relaxation of the perfect supercell, and band edges in the primitive cell, in our DFT code (190 atoms): 12 s on 32 vCPUs (AMD EPYC)."]}